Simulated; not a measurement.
{"formula": "Li2NiAl8", "space_group": "P4/mmm", "property": "plasma frequency and Fermi velocity", "method": {"name": "r²SCAN", "program": "The DFT code and BoltzTraP2 26.3.1", "known_error": "In our tests on 28 metals, its plasma frequencies missed the measured ones by 13% in the median and were mostly too high, most of all in the magnets Fe and FeSn, at 1.7 and 2.6 times the measured."}, "notes": ["BoltzTraP2 interpolated the bands from 1887 irreducible k-points. The sums over the Fermi surface are at 300 K, without spin–orbit coupling. The plasma frequency is Drude's, unscreened. All electrons are taken to have one mean free path λ, which isn't calculated. Correlations that make electrons heavier are left out."], "structure": {"cell": {"a": 4.054, "c": 10.468}, "sites": [["Li", "2g", 0, 0, 0.3104], ["Ni", "1a", 0, 0, 0], ["Al", "2e", 0, 0.5, 0.5], ["Al", "2h", 0.5, 0.5, 0.311], ["Al", "4i", 0, 0.5, 0.1278]], "relaxed_in": "r²SCAN", "starting_structure": "a calculated one from the Alexandria database"}, "values": {"plasma_frequency_eV": 5.99, "rms_fermi_velocity_1e5_m_per_s": 8.72, "resistivity_times_mean_free_path_1e-16_ohm_m2": 12.8, "lowest_plasma_frequency_eV": 5.19, "highest_plasma_frequency_eV": 6.35, "resistivity_times_mean_free_path_along_best_axis_1e-16_ohm_m2": 11.7, "resistivity_times_mean_free_path_along_worst_axis_1e-16_ohm_m2": 15.7}, "ground_state": {"method": "r²SCAN", "program": "dft", "energy_above_hull_meV_per_atom": 10, "magnetic_order": "none"}, "notes_on_the_results": {"notes": ["The plasma frequency is 6.35 eV in the ab plane and 5.19 along c, with a root mean square of 5.99. On their own k-mesh, these sums have 0.28 states per eV and atom at the Fermi level.", "The resistivity times λ is 11.7 × 10⁻¹⁶ Ω m² in the ab plane and 15.7 along c, with a harmonic mean of 12.8."]}, "run_times": {"this_property": ["r²SCAN single point with band energies (11 atoms, 256 k-points, bands at 50 k-points): 9 s on 4 vCPUs (Intel Xeon).", "r²SCAN single point with band energies, 8 runs (11 atoms, 256 k-points): from 5 s (bands at 126 k-points) to 30 s (bands at 1,887 k-points) on 16 vCPUs (Intel Xeon), summing to 83 s.", "BoltzTraP2, band interpolation and Boltzmann transport, 5 runs (11 atoms, 8 bands): from 13 s (288 irreducible k-points) to 33 s (1,887 irreducible k-points) on 4 vCPUs (AMD EPYC), summing to 1.7 min.", "Together these used 30 vCPU-minutes."]}}